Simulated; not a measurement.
{"material": "Hf0.5Zr0.5O2 with Ho on 6.25% of the cation sites and compensating vacancies on 1.56% of the O sites, stress-free", "series": ["Hf0.5Zr0.5O2 with 2 X on cation sites and 1 anion vacancy, in a cell of 32 formula units, stress-free: the element X changes", "Fluorite oxides with 2 Ho on cation sites and 1 anion vacancy, in a cell of 32 formula units, stress-free: the host changes", "Hf0.5Zr0.5O2 with 2n Ho on cation sites and n anion vacancies, in a cell of 32 formula units, stress-free: the number n changes"], "method": "Plane-wave PAW DFT in our DFT code, with static nuclei, in a neutral periodic cell of 32 formula units, Hf15Zr15Ho2O63. Structures were searched with the learned potential PET-MAD, which also proposed the steps, and relaxed on r²SCAN+rVV10's forces at the k-point (¼, ¼, ¼). Values in r²SCAN, PBEsol and LDA are each relaxed again in that functional, on its own lattice, and HSE06's are single points on the r²SCAN+rVV10 structures. Energies, gaps and charges are taken on four k-points that include Γ, after a search for lower electronic states, which also tries spin in the main method, and in the others if the gap is narrow. A gap is between the last filled and the first empty level there, a defect's included. The smooth cutoff is centred at 570 eV, or 510 eV in HSE06. The cell's edges are free and its angles held. The polar phase's long axis is a, its polar and spacer layers alternate along b, and its polar axis is c. Space groups are those of the pure oxides. The starting state was tested for a plateau by relaxing its atoms further, towards 0.001 eV/Å, and then its cell if they moved, and any fall of over 0.5 meV per formula unit was kept. The reversed states and any minimum on a route weren't tested so. The cations are in one fixed quasi-random arrangement. The 4f shell of Ho is held in the core. Coordinations are Hoppe's effective ones, with their weighted bond lengths. The dopants' and vacancies' sites aren't searched again in the reversed state, so it can differ in energy. Uniform reversal is a climbing elastic band on which the rows of anions along c are held in step, as is the ions' net shift along a and b. The atoms are otherwise free. A barrier is its top over the starting state. That top wasn't tested for a second unstable direction, so a lower way may lie beside it. The polarisation is half the charge that a reversal moves along c, by Berry phases. Those phases, and the images' and the reversed state's energies, are at (¼, ¼, ¼). The steepest slope is the field along c at which the band's own path would run downhill throughout. Nothing is relaxed in a field, so it only estimates the intrinsic coercive field. Real films switch by nuclei and moving walls, at lower fields. The free path holds no atoms, and its barrier depends on the cell's size. It was searched with PET-MAD, on which its way between the saddles rests. The other methods have only the saddle that is highest in the main one.", "known_errors": ["The checks against measurements give mean differences, for r²SCAN+rVV10 unless another method is named. Our marks were set beforehand. A value's is in brackets, and changes between compositions or stresses have to be within 50% of their size, with 80% going the right way.", "The polarisation by the tetragonal route, against spontaneous ones inferred from Y-doped HfO2 films: 12% off on 3 values (mark 20%). This met our marks.", "That polarisation, against √3 times the remanent one of (111) HfO2 films with Ce, Y or Zr: 2.1 times as large on 5 values (mark 20%); the changes are 46% off; 2 of 2 go the right way. This missed our marks. A remanent value counts only the part of a film that is polar and switches.", "The steepest slope of a uniform reversal's energy against its polarisation, on the route where it's least, against the coercive fields along c of (111) HfO2 films with Ce, Y or Zr: 7.7 times as large on 5 values (mark 50%). This missed our marks. Films switch by nuclei and moving walls.", "Barriers have no measured values. Other dopants weren't checked, nor the effects of vacancies or strain.", "VASP's r²SCAN+rVV10 differs by 4% on 22 barriers (of 74 meV per formula unit on average).", "In undoped crystals, on 24 barriers (of 106 meV per formula unit on average), the differences from the RPA are 5% for r²SCAN+rVV10, 7% for r²SCAN, 5% for PBEsol, 9% for LDA and 12% for HSE06.", "The free path is searched twice, the second time harder, and the lower sound one is kept. ", "Our DFT code warns that the Berry phases' mesh is coarse, but 2×2×4 k-points changed 15 polarisations by 0.3% at most.", "Another quasi-random arrangement of the dopants changed 48 uniform barriers by 11% on average, and 37 meV per formula unit at most."], "starting_state": {"r²SCAN+rVV10": {"a_b_c_A": [5.263, 5.055, 5.091], "volume_per_cation_site_A3": 33.85, "by_element": {"Ho": {"coordination": 6.4, "bond_A": 2.258, "bader_charge_e": 2.2}, "Hf": {"coordination": 6.7, "bond_A": 2.131, "bader_charge_e": 2.73}, "Zr": {"coordination": 6.6, "bond_A": 2.142, "bader_charge_e": 2.69}, "O": {"coordination": 3.4, "bond_A": 2.14, "bader_charge_e": -1.36}}, "mean_anion_shifts_from_fluorite_A": {"tetragonal_along_a": 0.345, "polar_along_c": 0.273, "antipolar_along_c": 0.269}}, "gap_eV": {"r²SCAN+rVV10": 3.77, "HSE06": 4.88}}, "uniform_reversal": {"by the tetragonal structure": {"motion": "The threefold oxygens go back through their fluorite sites, and the same layers end polar.", "barrier_meV_per_formula_unit": {"r²SCAN+rVV10": 46.6, "r²SCAN": 47.7, "PBEsol": 44.1, "LDA": 39.6, "HSE06": 45.2}, "polarisation_uC_per_cm2": {"r²SCAN+rVV10": 48.9, "r²SCAN": 47.3, "PBEsol": 49.5, "LDA": 51.5}, "steepest_slope_as_a_field_there_and_back_MV_per_cm": {"r²SCAN+rVV10": [10.7, 8.4], "r²SCAN": [11.3, 8.5], "PBEsol": [10.3, 8.2], "LDA": [9.6, 8.1]}, "reversed_state's_energy_meV_per_formula_unit": {"r²SCAN+rVV10": 16.2, "r²SCAN": 16.0, "PBEsol": 14.7, "LDA": 14.3}, "r²SCAN+rVV10": {"tetragonal_minimum": "yes", "anions'_mean_travel_against_the_cations_A": 0.536, "effective_charge_of_an_anion_over_that_travel_e": -1.96, "images": {"charge_switched_uC_per_cm2": [0.0, 6.1, 12.3, 19.1, 27.3, 35.3, 44.6, 58.4, 71.5, 77.9, 84.6, 91.5, 97.9], "energy_meV_per_formula_unit": [0.0, 5.9, 19.2, 32.5, 38.2, 34.4, 29.6, 37.9, 46.5, 43.6, 34.1, 22.1, 16.2], "largest_force_left_eV_per_A": 0.04}}, "top": {"r²SCAN+rVV10": {"a_b_c_A": [5.219, 5.088, 5.094], "volume_per_cation_site_A3": 33.82, "by_element": {"Ho": {"coordination": 6.9, "bond_A": 2.272, "bader_charge_e": 2.21}, "Hf": {"coordination": 6.3, "bond_A": 2.124, "bader_charge_e": 2.73}, "Zr": {"coordination": 6.4, "bond_A": 2.142, "bader_charge_e": 2.69}, "O": {"coordination": 3.3, "bond_A": 2.14, "bader_charge_e": -1.36}}, "mean_anion_shifts_from_fluorite_A": {"tetragonal_along_a": 0.28, "polar_along_c": -0.111, "antipolar_along_c": -0.088}}, "gap_eV": {"r²SCAN+rVV10": 4.19, "HSE06": 5.3}}}, "with the layers changing roles": {"motion": "The spacer layers turn polar as the polar ones turn into spacers. Halfway is the Pbcn structure, or the tetragonal one where the antipolar shift vanishes.", "barrier_meV_per_formula_unit": {"r²SCAN+rVV10": 48.6, "r²SCAN": 48.2, "PBEsol": 46.3, "LDA": 42.8, "HSE06": 46.4}, "polarisation_uC_per_cm2": {"r²SCAN+rVV10": 48.8, "r²SCAN": 46.8, "PBEsol": 49.1, "LDA": 51.3}, "steepest_slope_as_a_field_there_and_back_MV_per_cm": {"r²SCAN+rVV10": [10.0, 9.0], "r²SCAN": [10.7, 8.9], "PBEsol": [10.1, 8.5], "LDA": [9.5, 8.1]}, "reversed_state's_energy_meV_per_formula_unit": {"r²SCAN+rVV10": 16.4, "r²SCAN": 15.6, "PBEsol": 16.5, "LDA": 17.7}, "antipolar_shift_near_halfway_A": {"r²SCAN+rVV10": 0.01, "r²SCAN": 0.03, "PBEsol": 0.01, "LDA": 0.01}, "r²SCAN+rVV10": {"anions'_mean_travel_against_the_cations_A": 0.535, "effective_charge_of_an_anion_over_that_travel_e": -1.96, "images": {"charge_switched_uC_per_cm2": [0.0, 4.5, 9.6, 15.2, 21.9, 30.6, 37.8, 45.1, 54.7, 63.8, 70.0, 79.0, 85.7, 91.8, 97.7], "energy_meV_per_formula_unit": [0.0, 3.3, 12.5, 24.3, 36.5, 41.5, 39.0, 35.7, 38.4, 46.1, 48.6, 43.2, 32.2, 21.2, 16.4], "largest_force_left_eV_per_A": 0.05}}, "top": {"r²SCAN+rVV10": {"a_b_c_A": [5.223, 5.09, 5.092], "volume_per_cation_site_A3": 33.84, "by_element": {"Ho": {"coordination": 6.8, "bond_A": 2.274, "bader_charge_e": 2.2}, "Hf": {"coordination": 6.3, "bond_A": 2.125, "bader_charge_e": 2.73}, "Zr": {"coordination": 6.4, "bond_A": 2.141, "bader_charge_e": 2.69}, "O": {"coordination": 3.3, "bond_A": 2.139, "bader_charge_e": -1.36}}, "mean_anion_shifts_from_fluorite_A": {"tetragonal_along_a": 0.282, "polar_along_c": -0.102, "antipolar_along_c": 0.098}}, "gap_eV": {"r²SCAN+rVV10": 4.09, "HSE06": 5.21}}}, "across the cation planes": {"motion": "The threefold oxygens go on through a plane of cations, by the Pbcm structure. That moves charge the opposite way to the other two routes.", "barrier_meV_per_formula_unit": {"r²SCAN+rVV10": 146.3, "r²SCAN": 157.8, "PBEsol": 148.4, "LDA": 145.9, "HSE06": 176.1}, "polarisation_uC_per_cm2": {"r²SCAN+rVV10": 66.4, "r²SCAN": 67.6, "PBEsol": 66.3, "LDA": 66.3}, "steepest_slope_as_a_field_there_and_back_MV_per_cm": {"r²SCAN+rVV10": [17.3], "r²SCAN": [17.9, 16.9], "PBEsol": [17.7, 16.4], "LDA": [18.2, 16.6]}, "reversed_state's_energy_meV_per_formula_unit": {"r²SCAN+rVV10": 3.6, "r²SCAN": 3.7, "PBEsol": 3.3, "LDA": 3.1}, "r²SCAN+rVV10": {"anions'_mean_travel_against_the_cations_A": 0.705, "effective_charge_of_an_anion_over_that_travel_e": -2.02, "images": {"charge_switched_uC_per_cm2": [0.0, 7.6, 17.7, 30.9, 47.6, 66.4, 84.5, 100.7, 114.5, 125.1, 132.9], "energy_meV_per_formula_unit": [0.0, 8.4, 40.1, 85.8, 128.0, 146.2, 129.1, 85.9, 39.8, 11.5, 3.6], "largest_force_left_eV_per_A": 0.06}}, "top": {"r²SCAN+rVV10": {"a_b_c_A": [5.296, 5.002, 5.001], "volume_per_cation_site_A3": 33.12, "by_element": {"Ho": {"coordination": 6.3, "bond_A": 2.276, "bader_charge_e": 2.19}, "Hf": {"coordination": 6.2, "bond_A": 2.112, "bader_charge_e": 2.71}, "Zr": {"coordination": 6.1, "bond_A": 2.126, "bader_charge_e": 2.67}, "O": {"coordination": 3.1, "bond_A": 2.113, "bader_charge_e": -1.35}}, "mean_anion_shifts_from_fluorite_A": {"tetragonal_along_a": 0.356, "polar_along_c": 0.616, "antipolar_along_c": 0.616}}, "gap_eV": {"r²SCAN+rVV10": 3.8, "HSE06": 4.84}}}}, "easiest_uniform_route": {"r²SCAN+rVV10": "by the tetragonal structure or with the layers changing roles (within 2 meV)", "r²SCAN": "by the tetragonal structure or with the layers changing roles (within 2 meV)", "PBEsol": "by the tetragonal structure", "LDA": "by the tetragonal structure", "HSE06": "by the tetragonal structure or with the layers changing roles (within 2 meV)"}, "lowest_free_path_found": {"search": "PET-MAD relaxed 14 paths, towards 3 reversed states. The one that was kept, by its r²SCAN+rVV10 top, began as the route by the tetragonal structure, taken as a moving front. It has 2 high summits in PET-MAD, of which r²SCAN+rVV10 refined 1.", "barrier_meV_per_formula_unit": {"r²SCAN+rVV10": 41.0, "r²SCAN": 41.4, "PBEsol": 38.5, "LDA": 34.1, "HSE06": 39.4}, "r²SCAN+rVV10": {"barrier_eV_per_cell": 1.31, "barrier_over_the_lowest_uniform_one": 0.88, "rows_of_oxygen_at_the_top": {"under a fifth of the way": 0, "on their way": 7, "over four fifths of the way": 1}}, "top": {"r²SCAN+rVV10": {"a_b_c_A": [5.218, 5.086, 5.096], "volume_per_cation_site_A3": 33.81, "by_element": {"Ho": {"coordination": 6.9, "bond_A": 2.277, "bader_charge_e": 2.21}, "Hf": {"coordination": 6.4, "bond_A": 2.127, "bader_charge_e": 2.73}, "Zr": {"coordination": 6.5, "bond_A": 2.142, "bader_charge_e": 2.69}, "O": {"coordination": 3.3, "bond_A": 2.142, "bader_charge_e": -1.36}}, "mean_anion_shifts_from_fluorite_A": {"tetragonal_along_a": 0.283, "polar_along_c": -0.121, "antipolar_along_c": -0.096}}, "gap_eV": {"r²SCAN+rVV10": 4.21, "HSE06": 5.33}}}, "changes": {"from": "Hf0.5Zr0.5O2, stress-free", "the barrier to uniform reversal by the tetragonal structure, in meV per formula unit": {"r²SCAN+rVV10": -15.6, "r²SCAN": -13.4, "PBEsol": -15.1, "LDA": -17.3, "HSE06": -14.2, "methods_agree_on_the_sign": "yes"}, "the barrier to uniform reversal with the layers changing roles, in meV per formula unit": "Not compared, as the two cases' bands pass by different structures halfway.", "the barrier to uniform reversal across the cation planes, in meV per formula unit": {"r²SCAN+rVV10": -1.9, "r²SCAN": -4.0, "PBEsol": -4.0, "LDA": -2.4, "HSE06": -5.4, "methods_agree_on_the_sign": "too close to tell"}, "the barrier on the lowest free path found, in meV per formula unit": {"methods_agree_on_the_sign": "yes", "note": "The two paths lead to different reversed states, by different routes, which the methods can rank differently."}, "the polarisation that reverses by the tetragonal structure, in μC/cm²": {"r²SCAN+rVV10": -4.9, "r²SCAN": -4.7, "PBEsol": -5.0, "LDA": -5.2, "methods_agree_on_the_sign": "yes"}, "the polarisation that reverses across the cation planes, in μC/cm²": {"r²SCAN+rVV10": -0.9, "r²SCAN": -0.9, "PBEsol": -0.7, "LDA": -0.4, "methods_agree_on_the_sign": "yes"}}, "r²SCAN+rVV10_structure_at_the_top_by_the_tetragonal_structure": {"cell_A": [[10.438, 0.0, 0.0], [0.0, 10.175, 0.0], [0.0, 0.0, 10.189]], "fractional_positions": {"Ho": "0.9914 0.0046 0.0236; 0.2507 0.5072 0.2788", "Hf": "0.9921 0.0058 0.5271; 0.0017 0.2549 0.7752; 0.9923 0.5019 0.5249; 0.0120 0.7500 0.2743; 0.2417 0.2450 0.5280; 0.2399 0.7408 0.5268; 0.5118 0.2407 0.2840; 0.4991 0.2507 0.7776; 0.5131 0.5112 0.0146; 0.4954 0.5024 0.5239; 0.5096 0.7408 0.2761; 0.7567 0.0079 0.7749; 0.7369 0.2464 0.0320; 0.7427 0.2442 0.5324; 0.7405 0.7569 0.0231", "Zr": "0.0132 0.2472 0.2754; 0.9937 0.5093 0.0288; 0.0039 0.7473 0.7765; 0.2534 0.0014 0.2734; 0.2533 0.9992 0.7697; 0.2368 0.2369 0.0096; 0.2552 0.5049 0.7776; 0.2434 0.7522 0.0227; 0.4944 0.0028 0.0220; 0.4899 0.0025 0.5233; 0.5016 0.7520 0.7681; 0.7625 0.0062 0.2803; 0.7595 0.5033 0.2771; 0.7579 0.5069 0.7760; 0.7450 0.7474 0.5236", "O": "0.1442 0.1247 0.1474; 0.1047 0.1096 0.3933; 0.1435 0.1116 0.6405; 0.1098 0.1278 0.8891; 0.1122 0.3720 0.1324; 0.1568 0.3534 0.3899; 0.0871 0.3591 0.6292; 0.1553 0.3660 0.8773; 0.1413 0.6274 0.1389; 0.1042 0.6192 0.4001; 0.1445 0.6106 0.6454; 0.1061 0.6191 0.8935; 0.0998 0.8671 0.1428; 0.1703 0.8575 0.3821; 0.0867 0.8592 0.6285; 0.1533 0.8658 0.8817; 0.3910 0.1592 0.1438; 0.3562 0.1338 0.4012; 0.3944 0.1295 0.6521; 0.3536 0.1228 0.8947; 0.4148 0.3876 0.3749; 0.3426 0.3807 0.6375; 0.3995 0.3756 0.9106; 0.4011 0.6166 0.1465; 0.3651 0.6446 0.4054; 0.3947 0.6259 0.6506; 0.3588 0.6283 0.8991; 0.3378 0.9009 0.1177; 0.4207 0.8986 0.3627; 0.3399 0.8825 0.6244; 0.4040 0.8844 0.8751; 0.6394 0.1138 0.1521; 0.6114 0.1126 0.4043; 0.6408 0.1221 0.6546; 0.5997 0.1355 0.9043; 0.5774 0.3654 0.1394; 0.6656 0.3571 0.3861; 0.5895 0.3661 0.6404; 0.6537 0.3825 0.8964; 0.6519 0.6171 0.1409; 0.6074 0.6087 0.3926; 0.6447 0.6172 0.6419; 0.6088 0.6327 0.8909; 0.5797 0.8533 0.1243; 0.6651 0.8533 0.3727; 0.5892 0.8639 0.6287; 0.6504 0.8834 0.8887; 0.8842 0.1457 0.1526; 0.8585 0.1365 0.4039; 0.8949 0.1358 0.6488; 0.8466 0.1448 0.8934; 0.8389 0.3944 0.1230; 0.9156 0.3941 0.3728; 0.8394 0.3896 0.6283; 0.9114 0.3972 0.8752; 0.8977 0.6364 0.1533; 0.8564 0.6325 0.4019; 0.8951 0.6335 0.6496; 0.8543 0.6358 0.9032; 0.8336 0.8894 0.1309; 0.9177 0.8929 0.3750; 0.8330 0.8989 0.6185; 0.8975 0.8862 0.8663"}}, "run_times": ["tighter r²SCAN+rVV10 relaxations of the phases in our DFT code, 12 runs (95 atoms): 67 to 302 s each on 8 vCPUs (AMD EPYC 9755).", "one route's r²SCAN+rVV10 relaxations and elastic bands in our DFT code, with starts and steps from PET-MAD, 3 runs (95 atoms): 952 to 2,521 s each on 8 vCPUs (AMD EPYC 9755).", "a search for paths with PET-MAD, and its r²SCAN+rVV10 saddles in our DFT code, 2 runs (95 atoms): 844 to 1,845 s each on 16 vCPUs (AMD EPYC 9755, Intel Xeon 6975P-C).", "r²SCAN+rVV10 single points in our DFT code, with a search for lower electronic states and Bader charges (95 atoms): 2,201 s on 8 vCPUs (AMD EPYC 9755).", "the phases, bands and saddle relaxed again in r²SCAN, in our DFT code, with steps from PET-MAD (95 atoms): 2,435 s on 8 vCPUs (AMD EPYC 9755).", "tighter r²SCAN relaxations of the phases in our DFT code (95 atoms): 255 s on 8 vCPUs (AMD EPYC 9755).", "r²SCAN single points in our DFT code, with a search for lower electronic states (95 atoms): 1,127 s on 8 vCPUs (AMD EPYC 9755).", "the phases, bands and saddle relaxed again in PBEsol, in our DFT code, with steps from PET-MAD (95 atoms): 1,227 s on 8 vCPUs (AMD EPYC 9755).", "tighter PBEsol relaxations of the phases in our DFT code (95 atoms): 209 s on 8 vCPUs (AMD EPYC 9755).", "PBEsol single points in our DFT code, with a search for lower electronic states (95 atoms): 659 s on 8 vCPUs (AMD EPYC 9755).", "the phases, bands and saddle relaxed again in LDA, in our DFT code, with steps from PET-MAD (95 atoms): 2,105 s on 8 vCPUs (AMD EPYC 9755).", "tighter LDA relaxations of the phases in our DFT code (95 atoms): 223 s on 8 vCPUs (AMD EPYC 9755).", "LDA single points in our DFT code, with a search for lower electronic states (95 atoms): 445 s on 8 vCPUs (AMD EPYC 9755).", "HSE06 single points in our DFT code, with a search for lower electronic states (95 atoms): 69 s on one H100.", "r²SCAN+rVV10 single points in our DFT code, with a search for lower electronic states and Berry phases (95 atoms): 2,852 s on 8 vCPUs (AMD EPYC 9755).", "r²SCAN single points in our DFT code, with a search for lower electronic states and Berry phases (95 atoms): 2,830 s on 8 vCPUs (AMD EPYC 9755).", "PBEsol single points in our DFT code, with a search for lower electronic states and Berry phases (95 atoms): 1,333 s on 8 vCPUs (AMD EPYC 9755).", "LDA single points in our DFT code, with a search for lower electronic states and Berry phases (95 atoms): 1,776 s on 8 vCPUs (AMD EPYC 9755).", "r²SCAN+rVV10 single points in our DFT code, with a search for lower electronic states, 2 runs (95 atoms): 237 to 502 s each on 8 vCPUs (AMD EPYC 9755)."]}